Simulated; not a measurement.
{"formula": "U2Ni3CuSi4", "space_group": "P-4m2", "property": "plasma frequency and Fermi velocity", "method": {"name": "r²SCAN", "program": "The DFT code and BoltzTraP2 26.3.1", "known_error": "In our tests on 28 metals, its plasma frequencies missed the measured ones by 13% in the median and were mostly too high, most of all in the magnets Fe and FeSn, at 1.7 and 2.6 times the measured."}, "notes": ["BoltzTraP2 interpolated the bands from 806 irreducible k-points. The sums over the Fermi surface are at 300 K, without spin–orbit coupling, averaged over magnetic domains. The plasma frequency is Drude's, unscreened. All electrons are taken to have one mean free path λ, which isn't calculated. Correlations that make electrons heavier are left out.", "In reality an actinide's 5f bands are much changed by spin–orbit coupling and by correlation, which are left out, so these figures are only a rough guide wherever those bands reach the Fermi level.", "These are the figures of the magnetic order that is given, and can change much with that order.", "The remaining notes are on the crystal's structure and ground state.", "A partly filled 5f shell has several states in r²SCAN, and a calculation can end in one that is up to 0.1 eV per atom above the lowest, with another gap and another ranking of the magnetic orders. In our tests, r²SCAN's volumes for metals with moments on uranium ran from 4% too small to 7% too large.", "DFT can miss strong correlation in the 5f bands of uranium, so the real states at the Fermi level may be quite different.", "r²SCAN can give a metal moments that are too large, or that the real one lacks, and can choose the wrong order."], "caution": "The crystal's structure or ground state is in some doubt; see the notes after the results.", "structure": {"cell": {"a": 4.034, "c": 9.257}, "sites": [["U", "2g", 0, 0.5, 0.2506], ["Ni", "1a", 0, 0, 0], ["Ni", "2g", 0, 0.5, 0.6196], ["Cu", "1b", 0.5, 0.5, 0], ["Si", "1c", 0.5, 0.5, 0.5], ["Si", "1d", 0, 0, 0.5], ["Si", "2g", 0, 0.5, 0.8661]], "relaxed_in": "r²SCAN", "starting_structure": "a calculated one from the Alexandria database"}, "values": {"plasma_frequency_eV": 2.05, "rms_fermi_velocity_1e5_m_per_s": 1.99, "resistivity_times_mean_free_path_1e-16_ohm_m2": 25.9, "lowest_plasma_frequency_eV": 1.39, "highest_plasma_frequency_eV": 2.31, "resistivity_times_mean_free_path_along_best_axis_1e-16_ohm_m2": 22.0, "resistivity_times_mean_free_path_along_worst_axis_1e-16_ohm_m2": 40.5}, "ground_state": {"method": "r²SCAN", "program": "dft", "energy_above_hull_meV_per_atom": 1, "magnetic_order": "antiferromagnetic"}, "notes_on_the_results": {"notes": ["The plasma frequency is 2.31 eV in the ab plane and 1.39 along c, with a root mean square of 2.05. On their own k-mesh, these sums have 0.61 states per eV and atom at the Fermi level.", "The resistivity times λ is 22.0 × 10⁻¹⁶ Ω m² in the ab plane and 40.5 along c, with a harmonic mean of 25.9.", "The remaining notes are on the crystal's structure and ground state.", "The ground state's moments on uranium are the spins alone, without the orbital moments that spin–orbit coupling brings. The real moments on uranium, and their order, may be quite different, and in many such metals they vanish."]}, "run_times": {"this_property": ["r²SCAN single point with band energies, 9 runs (20 atoms, 294 k-points, spin-polarised): from 58 s (bands at 60 k-points) to 2.2 min (bands at 320 k-points) on 16 vCPUs (AMD EPYC), summing to 16 min.", "BoltzTraP2, band interpolation and Boltzmann transport, 4 runs (20 atoms, 22 bands): from 4 s (60 irreducible k-points) to 10 s (806 irreducible k-points) on 4 vCPUs (AMD EPYC), summing to 25 s.", "Together these used 4.2 vCPU-hours."]}}